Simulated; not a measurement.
{"formula": "TiNi2B4", "space_group": "Immm", "property": "optical response and colour of a metal", "method": {"name": "r²SCAN", "program": "dft", "known_error": "In our tests on 21 metals, its reflectance near 633 nm missed the measured one by 4 percentage points in the median, but by 19 to 28 in copper, TiN and AuAl₂, and in an earlier test by 38 in VN."}, "notes": ["The spectrum is that of independent particles, without local fields or spin–orbit coupling. The free electrons' damping isn't calculated, but taken as 0.1 eV. The transitions between bands are smeared by 0.1 eV, and their lifetimes, which would smooth peaks and dips, are left out.", "A reflectance is a flat surface's at normal incidence, and the colour is that of its mirror reflection in daylight. They and ε are means over polarisations. The film is free-standing and has that mean ε, and the sunlight is AM1.5G. The sphere is far smaller than the wavelength, and a value for a range is a mean over photon energy.", "The lowest plasmon is taken as the first energy at which ε₁ rises through zero with an ε₂ under 2, or under 5 if that zero is sharp. The strongest peak of energy loss can lie far higher. Over 8 eV ε₁ often grazes zero, so the plasmon can be many eV wide, and another zero could have counted. Its energy hasn't been tested against measurement."], "values": {"unscreened_plasma_energy_of_free_electrons_eV": 3.24, "least_unscreened_plasma_energy_over_polarisations_eV": 2.76, "polarisation_of_plasmon_and_onset": "along b", "lowest_plasmon_eV": 22.55, "interband_onset_eV": null, "reflectance_percent": {"450 nm": 47, "550 nm": 52, "633 nm": 60, "650 nm": 61}, "permittivity_at_633_nm": {"ε1": -3.6, "ε2": 25}, "interband_ε2": {"0.5 eV": 41, "0.75 eV": 33, "1 eV": 27, "1.25 eV": 25, "1.5 eV": 28, "2 eV": 23, "3 eV": 12, "5 eV": 8.8}, "plasmonic_quality_−ε1/ε2_at_633_nm": 0.15, "colour_CIELAB": {"L*": 78, "a*": 3, "b*": 7, "C*": 8}, "sunlight_absorbed_by_an_opaque_piece_percent": 45, "daylight_through_a_10_nm_film_percent": 24, "width_of_hyperbolic_range_eV": 0.0, "absorption_of_a_small_sphere_in_water_um2_per_um3": {"400 to 700 nm": 15, "700 to 1350 nm": 3.9}, "mean_interband_ε2_from_800_to_2500_nm": 30}, "structure": {"cell": {"a": 2.985, "b": 3.099, "c": 12.389}, "sites": [["Ti", "2a", 0, 0, 0], ["Ni", "4j", 0.5, 0, 0.1889], ["B", "4i", 0, 0, 0.4295], ["B", "4j", 0.5, 0, 0.3549]], "relaxed_in": "r²SCAN", "starting_structure": "a calculated one from the Alexandria database"}, "ground_state": {"method": "r²SCAN", "program": "dft", "energy_above_hull_meV_per_atom": 39, "magnetic_order": "none"}, "notes_on_the_results": {"notes": ["The free electrons' plasma energy is 3.24 eV (2.8 along a, 3.5 along b and 3.4 along c). The plasmon is given for light polarised along b, where the crystal conducts best. That polarisation's ε₁ first rises through zero at 0.66 eV, but with an ε₂ of 43 that is too damped to count as a plasmon. The lowest zero that is sharp, or has little loss, is the plasmon at 22.55 eV. By axis, the lowest plasmons are: 6.75 eV (a zero at 0.52 eV is too damped) along a, none under 8 eV (a zero at 0.66 eV is too damped) along b and none under 8 eV (a zero at 0.91 eV is too damped) along c.", "Up to 8 eV, the mean ε₂ of the transitions between bands has local peaks of 34 at 1.7 eV and 12 at 5.5 eV. For light polarised along b, the ε₂ of the transitions between bands is already over 1 at 0.3 eV, the lowest energy that is looked at, so no onset is given. A clear window, in which it stays under 1 just above the plasmon, is looked for only where the plasmon lies under 5 eV.", "At 633 nm, depending on the polarisation, it reflects 60% along a, 58% along b and 61% along c, a contrast of 2 points by the unrounded values.", "The absorption of a small sphere of it in water has no strong, clear peak between 0.5 and 5 eV, but rises to 41 μm² per μm³ by 5 eV. The sphere's plasmon needs ε₁ near −3.5 and a small ε₂.", "From 5.59 eV to 8 eV, the highest that is looked at, ε₁ is negative for one polarisation and positive for another, and that is the widest of several such stretches. But to count as hyperbolic it has to be larger in size than ε₂ in both, and no such range is 0.05 eV wide. Within that stretch it comes nearest at 7.06 eV, where ε is 1.6 + 5.9i along a, −1.7 + 6.2i along b and 1.3 + 7.6i along c."]}, "run_times": {"this_property": ["r²SCAN single point with independent-particle optics (7 atoms, 1,125 k-points, 37 empty bands, k·p interpolation between the k-points): 3.3 min on 4 vCPUs (AMD EPYC)."]}}